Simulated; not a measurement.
{"formula": "ZrBr", "space_group": "R-3m", "property": "Seebeck coefficient against doping and temperature", "of": {"carriers": "electrons"}, "method": {"name": "Boltzmann equation at a constant relaxation time, on r²SCAN's bands with spin–orbit coupling and without rVV10", "program": "The DFT code and BoltzTraP2 26.3.1", "known_error": "In our tests on six undoped semimetals at 300 K, it had the wrong sign in four, and missed the measured coefficients by 9 to 177 μV/K. In later tests with the DFT code on ScAs and WSi₂, whose bands overlap by over 1 eV, it had the right signs, and missed their small coefficients by up to 7 μV/K. In our tests on 18 doped crystals with gaps under 1 eV in r²SCAN, it missed 76 measured coefficients by 24 μV/K in the median, and nine in ten by under 100. Our checks add no k-points between the lines that a note describes, so a value can occasionally be off by several times what they show, above all where many bands cross near an edge, as in a supercell."}, "notes": ["Each mass is that of one parabolic band with as many electrons and the same conductivity or Seebeck coefficient. Those are of the electrons alone, and count the undoped crystal's own among them.", "While one sign of carrier conducts, the coefficient depends on how the relaxation time changes with energy, and not on its length. The second set of values has scattering in proportion to the density of states, which in doped crystals missed measurements by more, nearly always falling short, and sometimes had the wrong sign.", "Doping only moves the Fermi level in the static crystal's bands, which is crude at 10²¹ per cm³. Phonon drag and polarons are left out, and whether the crystal can be so doped or so heated isn't calculated."], "caution": "Some of these results are doubtful; see the notes after them.", "values": {"net_doping_per_cm3": [1e+18, 1e+19, 1e+20, 1e+21], "seebeck_coefficient_microvolt_per_K": {"300 K": [9, 3, -63, -148], "600 K": [-11, -14, -39, -150], "900 K": [-20, -22, -37, -130]}, "seebeck_coefficient_with_scattering_by_density_of_states_microvolt_per_K": {"300 K": [130, 131, 139, -63], "600 K": [101, 101, 106, 55], "900 K": [86, 86, 90, 81]}, "seebeck_coefficient_by_axis_microvolt_per_K": {"a": {"300 K": [11, 5, -60, -149], "600 K": [-9, -12, -37, -150], "900 K": [-18, -20, -35, -129]}, "c": {"300 K": [-234, -234, -229, -125], "600 K": [-260, -259, -254, -179], "900 K": [-277, -277, -273, -221]}}, "conductivity_over_relaxation_time_1e18_per_ohm_m_s": {"300 K": [4.3, 4.2, 4.2, 14], "600 K": [9.8, 9.8, 9.8, 17], "900 K": [15, 15, 15, 20]}, "conductivity_over_relaxation_time_by_axis_1e18_per_ohm_m_s": {"a": {"300 K": [6.3, 6.3, 6.2, 20], "600 K": [15, 15, 15, 25], "900 K": [22, 22, 22, 30]}, "c": {"300 K": [0.12, 0.13, 0.19, 0.88], "600 K": [0.21, 0.21, 0.26, 0.86], "900 K": [0.31, 0.31, 0.36, 0.92]}}, "undoped_seebeck_coefficient_microvolt_per_K": {"300 K": 10, "600 K": -11, "900 K": -20}, "undoped_seebeck_coefficient_with_scattering_by_density_of_states_microvolt_per_K": {"300 K": 130, "600 K": 100, "900 K": 86}, "undoped_seebeck_coefficient_by_axis_microvolt_per_K": {"a": {"300 K": 12, "600 K": -9, "900 K": -18}, "c": {"300 K": -234, "600 K": -260, "900 K": -277}}, "undoped_conductivity_over_relaxation_time_1e18_per_ohm_m_s": {"300 K": 4.3, "600 K": 9.8, "900 K": 15}, "undoped_conductivity_over_relaxation_time_by_axis_1e18_per_ohm_m_s": {"a": {"300 K": 6.3, "600 K": 15, "900 K": 22}, "c": {"300 K": 0.12, "600 K": 0.21, "900 K": 0.31}}, "undoped_carriers_of_each_sign_per_cm3": {"300 K": 9.1e+19, "600 K": 2.1e+20, "900 K": 3.3e+20}, "fermi_level_above_the_conduction_band_bottom_eV": {"300 K": [-0.05, -0.05, -0.04, 0.03], "600 K": [-0.1, -0.1, -0.08, 0.0], "900 K": [-0.14, -0.14, -0.12, -0.03]}, "conductivity_mass_in_electron_masses": {"300 K": [2.3, 2.3, 2.3, 2.1], "600 K": [2.1, 2.1, 2.1, 2.0], "900 K": [2.0, 2.0, 2.0, 2.0]}, "seebeck_mass_in_electron_masses": {"300 K": [7.7, 7.7, 7.7, 6.7], "600 K": [5.6, 5.6, 5.5, 5.1], "900 K": [4.5, 4.5, 4.5, 4.2]}, "highest_power_factor_over_relaxation_time_1e10_W_per_m_K2_s": {"300 K": 30, "600 K": 38, "900 K": 35}, "doping_at_that_power_factor_per_cm3": {"300 K": 1e+21, "600 K": 1e+21, "900 K": 1e+21}, "seebeck_coefficient_at_that_power_factor_microvolt_per_K": {"300 K": -148, "600 K": -150, "900 K": -130}, "gap_of_these_bands_eV": 0.02}, "structure": {"cell": {"a": 3.516, "c": 28.12}, "sites": [["Zr", "6c", 0, 0, 0.2082], ["Br", "6c", 0, 0, 0.3915]], "relaxed_in": "r²SCAN+rVV10", "starting_structure": "a measured one from the Crystallography Open Database"}, "ground_state": {"method": "r²SCAN+rVV10", "program": "dft", "energy_above_hull_meV_per_atom": 0, "magnetic_order": "none"}, "notes_on_the_results": {"notes": ["The undoped crystal's own electrons and holes change the coefficient by 10 μV/K or more up to 10²¹ per cm³ at 300 K, up to 10²¹ at 600 K and up to 10²¹ at 900 K, and the second set's often at heavier doping and lower temperature too. Those values, of which some even have their sign reversed, hang on the gap, and on giving electrons and holes the same relaxation time. r²SCAN usually makes a gap too narrow. HSE06 gives these bands a gap of 0.13 eV.", "The bands have a gap of 0.02 eV, against a gap or overlap of under 0.05 eV without spin–orbit coupling. A narrow gap or an overlap can change much with the method, and these results with it.", "Within 0.3 eV of their bottom, the conduction bands have minima at the zone-boundary point k = (0.5, 0, 0.5) (3 valleys) and at the zone-boundary point k = (0, 0, 1.5) (one valley). Here k is in the reciprocal axes of the conventional cell. Valleys with a barrier of under 15 meV between them count as one. Where two bands cross, the interpolation can make the crossing look like a valley.", "The sums count the calculated bands' states within 1.2 eV of the band edges, with BoltzTraP2's limit on the Fermi function's argument (fd._FD_XMAX) set to 60. For the second set, our script finds the mean squared velocity at each energy in bins of 0.005 meV, on up to eight randomly shifted k-meshes.", "BoltzTraP2 interpolated the bands from 489 k-points that symmetry leaves distinct, and misses further points near the edges by about 1 meV. The crystal's lattice planes lie up to 9.4 Å apart, so each k-point near a band edge was put on a line of 12 across the zone, at right angles to those planes. As a check, the sums were repeated with lines of half as many, and with a Fourier series that is smoother from one line to the next, and on a coarser mesh of the interpolated bands, each time with other random shifts. That changes the given tables of Seebeck coefficients and conductivities by 2% or less, with a coefficient's size taken as at least 86 μV/K and at most 500.", "If the real crystal has a gap, even HSE06 may leave it too narrow or closed, since the structure was relaxed without one, which can move the bonds that set it.", "The undoped values hang on the gap, and the coefficient above all on the assumption that electrons and holes have the same relaxation time. At 600 and 900 K the two sets disagree even in its sign, so the bands alone don't settle it.", "The values without an axis are for grains of all orientations side by side. It can conduct under 5% as well along c as it does at best, so the coefficient there is of little use, and a few carriers of the other sign can set it.", "The highest power factor is sought among the dopings of 10¹⁷ to 10²¹ per cm³ that give the coefficient the carriers' own sign, and leave the Fermi level within 0.5 eV of the gap. At 300, 600 and 900 K it is still rising at one of those limits.", "The remaining notes are on the crystal's structure and ground state.", "The ground state's bands, in r²SCAN+rVV10, touch or overlap only slightly, and that functional can close a real gap."]}, "run_times": {"this_property": ["r²SCAN single point, 2 runs (4 atoms): 3 s (100 k-points) and 14 s (2,700 k-points) on 4 vCPUs (Intel Xeon).", "r²SCAN single point with band energies, 2 runs (4 atoms, 578 k-points): 7 s (bands at 36 k-points) and 17 s (bands at 267 k-points) on 4 vCPUs (Intel Xeon).", "r²SCAN single point with band energies (4 atoms, 578 k-points, bands at 776 k-points): 8 s on 16 vCPUs (AMD EPYC).", "r²SCAN+SOC single point with band energies, 3 runs (4 atoms, 675 k-points): from 6 s (bands at 30 k-points) to 11 s (bands at 147 k-points) on 16 vCPUs, summing to 25 s.", "r²SCAN+SOC single point with band energies, 2 runs (4 atoms, 675 k-points): 59 s (bands at 148 k-points) and 62 s (bands at 149 k-points) on 4 vCPUs (Intel Xeon).", "BoltzTraP2, band interpolation and Boltzmann transport, 4 runs (4 atoms, 5 bands): from 14 s (288 irreducible k-points) to 37 s (489 irreducible k-points) on 4 vCPUs (AMD EPYC), summing to 85 s.", "BoltzTraP2, band interpolation and search for valleys (4 atoms, 5 bands, 198 irreducible k-points): 3 s on 4 vCPUs (AMD EPYC).", "Together these used 25 vCPU-minutes."]}}